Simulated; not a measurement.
{"formula": "Ta5Si3", "space_group": "I4/mcm", "property": "relaxed structure and ground state", "method": {"name": "rVV10", "program": "VASP 6.6.1", "in_general": "The crystal is relaxed with density functional theory in VASP, a plane-wave PAW code, using rVV10, a nonlocal van der Waals functional, with spin. DFT starts from a learned potential's guess (PET-MAD or PET-OMat) where that lies near the starting structure, and from the starting structure too where the guess goes far. A few collinear magnetic orders are tried wherever a moment survives, and the relaxation keeps the starting symmetry unless such an order lowers it. All this is at 0 K, for perfectly ordered crystals, without zero-point energy, spin–orbit coupling or a Hubbard U. VASP gives the energies, forces and stresses, and our own optimiser moves the atoms and the cell, with the stress corrected for the finite cutoff."}, "structure": {"cell": {"a": 6.579, "c": 11.99}, "sites": [["Ta", "4c", 0, 0, 0], ["Ta", "16l", 0.1644, 0.6644, 0.1504], ["Si", "4a", 0, 0, 0.25], ["Si", "8h", 0.37, 0.87, 0]], "relaxed_in": "rVV10", "starting_structure": "a measured one from the Crystallography Open Database", "before_relaxation": {"space_group": "I4/mcm", "cell": {"a": 6.517, "c": 11.873}, "sites": [["Ta", "4c", 0, 0, 0], ["Ta", "16l", 0.166, 0.666, 0.15], ["Si", "4a", 0, 0, 0.25], ["Si", "8h", 0.375, 0.875, 0]]}}, "values": {"volume_Å3_per_atom": 16.22, "density_g_per_cm3": 12.66, "formation_energy_eV_per_atom": -0.529, "band_gap_eV": 0.0, "magnetic_order": "none"}, "measured": ["Measured at an unlisted temperature: a = 6.517 Å and c = 11.873 Å (Planseeberichte für Pulvermetallurgie 9, 54, 1961; COD 1528331). The relaxed volume is 2.9% larger. In the measured cell, the relaxed fractional coordinates put every atom within 0.05 Å of its measured place. One Si atom's nearest Si in the measured crystal lies at 2.30 Å, and in the relaxed one those two lie 2.42 Å apart. Either the calculation or the measurement may be at fault, since published coordinates are often much less sure than the cell."], "notes_on_the_results": {"notes": ["Relaxed Ta₅Si₃: space group I4/mcm, 16 atoms in the primitive cell, 16.22 Å³ per atom, 12.66 g/cm³", "Neighbours: Ta1 has 6 Si (4 at 2.58 and 2 at 3.00 Å) and 8 Ta at 3.05 Å. Ta2 has 5 Si (1 at 2.63, 2 at 2.66 and 2 at 2.73 Å) and 10 Ta at 2.87 to 3.48 Å. Si1 has 10 Ta (8 at 2.73 and 2 at 3.00 Å). Si2 has 1 Si at 2.42 Å and 8 Ta (2 at 2.58, 2 at 2.63 and 4 at 2.66 Å).", "Formation energy: −0.529 eV per atom, from bcc Ta (space group Im-3m) and Si (space group Fd-3m).", "Magnetism: no moments. No lower state came from starting with parallel spins.", "Band gap (rVV10): none, so it is a metal. The density of states at the Fermi level, averaged over about 0.1 eV, is 0.38 per eV per atom."]}, "run_times": {"this_calculation": ["VASP, rVV10 single point, 4 runs (16 atoms): from 74 s (200 k-points) to 1.8 min (5×5×5 k-mesh, light settings) on 32 vCPUs, summing to 5.9 min.", "The learned potential PET-OMat, finite-difference Hessian to precondition DFT's relaxation, 2 runs (16 atoms): 7 to 10 s each on 4 vCPUs (Intel Xeon).", "VASP, rVV10 relaxation, 2 runs (16 atoms, 3 steps): 5.7 min (75 k-points) and 8.7 min (200 k-points) on 32 vCPUs (AMD EPYC).", "VASP, rVV10 single point with band energies (16 atoms, 200 k-points, bands at 61 k-points): 6.7 min on 32 vCPUs (AMD EPYC).", "Together these used 14 vCPU-hours."]}}